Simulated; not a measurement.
{"formula": "GdYF6", "space_group": "P-6", "property": "magnetic ordering temperature, exchange couplings and magnons", "method": {"name": "r²SCAN fit to collinear orders' energies, with a classical Monte Carlo", "program": "The DFT code and UppASD 6.0.2", "known_error": "Our tests had too few crystals with such spins to give its error."}, "notes": ["These values belong to the calculated collinear order, which may well not be the real one, and another order would have others.", "The couplings are from the energies of collinear orders, with the relaxed crystal held. 14 runs were made, in cells of up to 32 atoms. The k-meshes have 24 to 64 points.", "The model leaves out anisotropy, which can hold a collinear order against a small gain.", "The Curie–Weiss temperature is much rougher than an ordering temperature, and can have the wrong sign where couplings compete.", "A coupling's neighbours are the number of such pairs that an atom of its first site has, on average.", "With the same couplings, quantum spins S would have mean-field and Curie–Weiss temperatures (S + 1)/S times as large as these classical ones.", "The model leaves out the spins' dipolar energy, which matters where they order at a few kelvin.", "The remaining notes are on the crystal's structure and ground state.", "The gap of a halide in r²SCAN is typically 25 to 35% too narrow, by our tests.", "r²SCAN can choose the wrong magnetic order, or give one to a crystal that really has none."], "caution": "Some of these results are doubtful; see the notes after them.", "values": {"curie_temperature_K": null, "mean_field_temperature_K": null, "curie_weiss_temperature_K": -0.53, "model_keeps_the_order": false, "magnon_bandwidth_meV": null, "mean_spins_with_what_they_induce_μB": {"Gd": 7.0}, "chief_couplings": [{"pair": "Gd–Gd", "distance_Å": 3.62, "neighbours": 2, "J_meV": -0.07}, {"pair": "Gd–Gd", "distance_Å": 5.92, "neighbours": 6, "J_meV": 0.0}, {"pair": "Gd–Gd", "distance_Å": 6.94, "neighbours": 12, "J_meV": 0.0}, {"pair": "Gd–Gd", "distance_Å": 7.24, "neighbours": 2, "J_meV": 0.0}]}, "structure": {"cell": {"a": 5.922, "c": 3.618}, "sites": [["Gd", "1a", 0, 0, 0], ["Y", "1d", "1/3", "2/3", 0.5], ["F", "3j", 0.0738, 0.4232, 0], ["F", "3k", 0.2621, 0.2523, 0.5]], "relaxed_in": "r²SCAN", "starting_structure": "a calculated one from the Open Quantum Materials Database"}, "ground_state": {"method": "r²SCAN", "program": "dft", "energy_above_hull_meV_per_atom": 21, "magnetic_order": "ferromagnetic", "kind_of_order_is_decided_in_this_method": false}, "notes_on_the_results": {"notes": ["They are fitted to E = −Σ J e·e over pairs of unit vectors, so a positive J favours parallel spins. There are 4 couplings, out to 7.2 Å, which take in those of longer bonds. The fit misses the energies by 0.00 meV per spin, where those energies span 0.14 meV per spin. One of the orders lies 0.14 meV per spin below the calculated order.", "All of one atom's couplings add up to: Gd −0.14 meV.", "Cooled in UppASD, the model ends in another collinear order, 0.14 meV per spin below this order. In that state the Gd–Gd pairs at 3.62 Å that are parallel in this order have a mean cosine of −1.00, and the Gd–Gd pairs at 6.94 Å that are parallel in this order have a mean cosine of −1.00.", "In a classical Monte Carlo (UppASD) the cooled state orders at 0.17 K, against 0.56 K in mean field. Since that state isn't the collinear order that was calculated, neither of its temperatures is given as a value.", "The remaining notes are on the crystal's structure and ground state.", "The magnetic order is undecided, since the lowest states are too close to rank with confidence.", "The gap depends on the order: in r²SCAN and on the same k-points, another state, with opposed spins and no net moment, has a gap that is 0.18 eV wider."]}, "run_times": {"this_property": ["r²SCAN single point, 8 runs (spin-polarised): from 17 s (16 atoms, 4×4×4 k-mesh) to 42 s (32 atoms, 32 k-points) on 4 vCPUs (Intel Xeon), summing to 3.2 min.", "r²SCAN single point, 6 runs (32 atoms, spin-polarised): from 11 s (24 k-points) to 40 s (30 k-points) on 16 vCPUs (Intel Xeon), summing to 2.8 min.", "UppASD, classical Heisenberg Monte Carlo temperature scan with the model's ground state (1 spin and 11 couplings per cell, supercells of some thousands of spins): 22 s on 16 vCPUs (AMD EPYC).", "Together these used 63 vCPU-minutes."]}}